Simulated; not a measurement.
{"material": "amorphous Ta₈₂Ba₁₂Ti₆ oxide", "family": "amorphous high-κ oxides", "design": {"base": "Ta", "second": "Ba", "second_percent": 12, "third": "Ti", "third_percent": 6, "fourth": null, "fourth_percent": 0, "nitrogen": 0}, "nominal_atomic_percent": {"Ba": 3.65, "O": 69.6, "Ta": 24.92, "Ti": 1.82}, "method": "One cell of this glass, which learned potentials quenched from the melt and DFT then relaxed. One cell's values scatter about the glass's. Springs kept the hot anions from pairing. So fast a quench leaves more disorder than a real glass has, and the composition may really crystallise or unmix. VASP then calculated the cells in r²SCAN+rVV10 at one k-point, without spin. A cell counts as relaxed if no force is over 0.15 eV/Å. A learned potential proposes how the ions follow a strain or a field, and directions in which it slides are pinned. That can leave one cell's modulus a fifth too high. The moduli are Voigt's averages, an upper bound. Neighbours are counted within 1.32 times the cation's usual distance to its three nearest anions, and their means are over the cations. The mean bond length averages each kind of bond's median. The formation energy is from the elements' crystals and molecules, whose runs had their own cutoff and k-meshes, with no correction. The electrons' responses are plain r²SCAN's. The spectrum is of independent electrons on a finer mesh, with the empty bands raised by HSE06's shift. Tauc's line is fitted where α is 30,000 to 200,000 per cm, and no gap is given where it ends well below the cells' lowest transitions. The index is at 633 nm, from ε∞ in a finite field, with that spectrum's dispersion.", "check_against_measurements": {"summary": "Against measurements on dense films and bulk glasses of oxides and oxynitrides, this method's mean error, and its root-mean-square error in a change, were: density 1% low and 5% (45 cases); Young's modulus 18% low and 21% (29 cases); index 1% high and 3% (34 cases); dielectric constant κ 3% low and 37% (76 cases); Tauc gap 13% low and 23% (31 cases, and 1 with no value). Over amorphous materials of all sorts, they were 1% high and 2% for 50 bond lengths, and 1% high and 13% for 53 coordination numbers. No formation energy or thermal conductivity was compared.", "properties": {"density": {"bar": "met", "least_change_taken_as_resolved": "12%"}, "Young's modulus": {"bar": "missed, with an error in a change of 21% (23% among films), against a bar of 11% and 64% for predicting no change", "least_change_taken_as_resolved": "26%"}, "refractive index": {"bar": "missed, with an error in a change of 4.1% among films, against a bar of 3.5% and 19% for predicting no change", "least_change_taken_as_resolved": "7%"}, "dielectric constant κ": {"bar": "missed, with an error in a change of 37% (45% among films), against a bar of 15% and 90% for predicting no change", "least_change_taken_as_resolved": "57%"}, "Tauc gap": {"bar": "missed, with an error in a change of 23%, against a bar of 9% and 39% for predicting no change", "least_change_taken_as_resolved": "26%"}, "mean bond length": {"bar": "missed, with an error in a change of 2.7% among films, against a bar of 2% and 22% for predicting no change", "least_change_taken_as_resolved": "4%"}, "mean coordination number": {"bar": "missed, with an error in a change of 13% (15% among films), against a bar of 10% and 69% for predicting no change", "least_change_taken_as_resolved": "17%"}}}, "atoms_in_the_cell": {"Ba": 4, "O": 71, "Ta": 26, "Ti": 1}, "density_g_per_cm3": 7.213, "youngs_modulus_gpa": 87.788, "mean_coordination": 6.097, "mean_bond_length_angstrom": 2.126, "formation_energy_ev_per_atom": -3.098, "static_dielectric_constant": 18.96, "refractive_index": 2.06, "tauc_gap_ev": 4.556, "bulk_modulus_gpa": 72.673, "shear_modulus_gpa": 33.799, "electronic_dielectric_constant": 4.077, "hse06_gap_between_levels_at_gamma_ev": 4.75, "failures": [], "structure_from_the_learned_potential": {"cubic_cell_side_angstrom": 11.476, "positions_angstrom": {"Ba": [[2.212, 6.213, 3.223], [8.205, 2.412, 4.801], [2.326, 5.593, 7.493], [0.894, 1.271, 6.035]], "O": [[3.368, 10.166, 9.875], [0.817, 9.237, 10.639], [11.114, 10.144, 0.952], [10.067, 7.485, 10.965], [9.13, 7.288, 8.395], [3.485, 5.562, 1.024], [11.234, 4.849, 7.239], [6.091, 10.515, 2.134], [6.166, 8.02, 2.176], [8.222, 3.094, 11.197], [6.846, 7.259, 9.436], [5.94, 4.23, 0.637], [10.2, 5.633, 3.529], [9.483, 3.814, 1.705], [4.784, 1.715, 0.886], [11.424, 6.782, 5.252], [1.741, 0.813, 10.904], [5.993, 8.998, 6.867], [6.949, 6.539, 6.869], [0.207, 2.085, 8.942], [5.807, 11.233, 10.868], [7.367, 9.767, 9.014], [0.606, 8.484, 7.582], [3.565, 1.481, 5.017], [7.954, 6.006, 0.297], [3.613, 10.724, 1.159], [9.911, 4.948, 9.968], [4.745, 0.452, 7.311], [3.782, 1.476, 9.603], [4.469, 10.125, 5.035], [0.83, 10.908, 8.911], [2.709, 2.74, 7.911], [7.906, 0.569, 0.765], [5.955, 2.585, 9.179], [10.901, 3.326, 5.005], [4.358, 5.792, 9.961], [7.336, 2.538, 2.158], [8.569, 4.924, 5.592], [1.295, 10.359, 5.454], [1.179, 4.255, 9.587], [7.326, 4.872, 9.156], [10.699, 1.287, 0.159], [2.846, 3.271, 11.232], [2.485, 7.717, 5.475], [10.481, 9.083, 4.82], [4.158, 8.17, 0.179], [8.422, 10.185, 3.376], [3.15, 9.362, 7.398], [2.982, 4.261, 5.263], [9.863, 0.372, 5.644], [8.734, 9.32, 6.732], [5.705, 1.26, 3.662], [8.242, 7.468, 4.388], [3.892, 3.518, 2.793], [5.317, 7.222, 4.868], [7.104, 11.38, 5.5], [5.817, 4.506, 4.785], [7.358, 5.381, 3.037], [7.811, 9.441, 0.233], [5.589, 2.394, 6.126], [9.721, 1.302, 2.931], [7.924, 1.042, 9.386], [9.742, 10.761, 10.145], [3.384, 8.442, 2.916], [9.256, 3.043, 8.19], [1.419, 7.1, 0.46], [4.867, 4.333, 7.699], [2.374, 7.502, 9.473], [9.306, 8.008, 1.943], [0.206, 7.863, 2.582], [4.487, 7.016, 7.509]], "Ta": [[7.805, 2.961, 9.434], [4.53, 9.115, 1.766], [0.799, 8.676, 5.758], [10.398, 5.007, 5.377], [11.364, 8.247, 0.655], [5.173, 0.321, 5.46], [1.901, 9.312, 8.872], [6.856, 6.137, 4.923], [7.536, 8.31, 7.78], [4.175, 3.837, 0.962], [7.727, 4.542, 1.452], [4.647, 2.338, 7.888], [6.215, 0.98, 1.836], [10.922, 3.882, 8.795], [1.99, 2.399, 9.752], [5.602, 5.866, 8.575], [7.688, 9.073, 2.013], [10.086, 7.511, 3.668], [8.83, 10.455, 5.241], [8.712, 6.444, 10.034], [4.339, 3.257, 4.656], [3.975, 0.04, 10.932], [0.004, 11.139, 10.767], [9.338, 1.909, 1.316], [7.822, 10.924, 10.366], [4.306, 8.469, 6.136]], "Ti": [[3.09, 6.862, 11.05]]}}, "structure_relaxed_by_dft": {"cubic_cell_side_angstrom": 11.401, "positions_angstrom": {"Ba": [[2.118, 6.08, 3.177], [8.111, 2.425, 4.786], [2.301, 5.594, 7.431], [0.894, 1.31, 5.945]], "O": [[3.405, 10.137, 9.833], [0.812, 9.173, 10.562], [11.172, 10.135, 1.011], [10.009, 7.47, 10.838], [9.049, 7.222, 8.294], [3.496, 5.572, 1.046], [11.159, 4.813, 7.16], [6.075, 10.341, 2.183], [6.057, 7.853, 2.172], [8.214, 3.058, 11.147], [6.781, 7.21, 9.379], [5.917, 4.182, 0.545], [10.211, 5.641, 3.458], [9.437, 3.775, 1.758], [4.687, 1.754, 0.899], [11.332, 6.786, 5.24], [1.845, 0.798, 10.914], [5.958, 8.993, 6.758], [6.901, 6.518, 6.784], [0.169, 2.057, 9.011], [5.8, 11.268, 11.035], [7.235, 9.705, 9.003], [0.59, 8.489, 7.552], [3.493, 1.48, 4.956], [7.923, 5.98, 0.323], [3.6, 10.661, 1.244], [9.84, 4.908, 9.905], [4.651, 0.408, 7.205], [3.805, 1.53, 9.571], [4.411, 10.025, 4.893], [0.875, 10.9, 8.892], [2.647, 2.659, 7.823], [7.939, 0.484, 0.821], [6.001, 2.469, 9.004], [10.812, 3.312, 4.911], [4.316, 5.713, 9.904], [7.276, 2.455, 2.114], [8.51, 4.976, 5.499], [1.308, 10.335, 5.367], [1.201, 4.251, 9.458], [7.261, 4.813, 9.104], [10.693, 1.313, 0.191], [2.759, 3.303, 11.184], [2.469, 7.628, 5.439], [10.408, 9.058, 4.826], [4.108, 8.142, 0.15], [8.398, 10.134, 3.347], [3.127, 9.329, 7.328], [2.881, 4.238, 5.223], [9.789, 0.432, 5.677], [8.663, 9.301, 6.716], [5.609, 1.184, 3.558], [8.109, 7.531, 4.087], [3.868, 3.549, 2.774], [5.261, 7.193, 4.8], [7.049, 11.315, 5.439], [5.741, 4.515, 4.798], [7.277, 5.284, 3.009], [7.723, 9.282, 0.303], [5.547, 2.354, 6.027], [9.707, 1.261, 2.984], [7.95, 0.992, 9.422], [9.682, 10.61, 10.172], [3.286, 8.312, 2.9], [9.213, 2.996, 8.064], [1.36, 7.004, 0.463], [4.804, 4.269, 7.642], [2.376, 7.465, 9.399], [9.394, 8.027, 1.851], [0.284, 7.908, 2.621], [4.463, 6.983, 7.454]], "Ta": [[7.809, 2.9, 9.363], [4.477, 8.993, 1.796], [0.822, 8.655, 5.726], [10.347, 4.998, 5.315], [11.288, 8.22, 0.665], [5.129, 0.286, 5.351], [1.92, 9.275, 8.831], [6.797, 6.109, 4.829], [7.445, 8.278, 7.729], [4.155, 3.821, 0.932], [7.679, 4.47, 1.406], [4.604, 2.27, 7.803], [6.159, 0.882, 1.732], [10.848, 3.862, 8.736], [1.987, 2.399, 9.685], [5.564, 5.802, 8.515], [7.618, 8.895, 2.113], [10.078, 7.522, 3.618], [8.799, 10.421, 5.214], [8.65, 6.434, 9.966], [4.259, 3.241, 4.625], [3.869, 0.095, 10.959], [0.014, 11.088, 10.731], [9.311, 1.869, 1.37], [7.759, 10.79, 10.405], [4.266, 8.417, 6.059]], "Ti": [[3.06, 6.804, 10.988]]}}, "run_times": ["melt and quench on the learned potential PET-MAD-S 1.6 (with VASP's single points, to correct its pressure), 6 runs (96 to 103 atoms): 9,312 to 13,290 s each on 4 vCPUs (AMD EPYC).", "r²SCAN+rVV10 relaxation in VASP, 6 runs (96 to 103 atoms): 699 to 1,979 s each on 16 vCPUs (AMD EPYC, Intel Xeon).", "r²SCAN response to a field in VASP, 4 runs (98 to 103 atoms): 1,443 to 3,608 s each on 16 vCPUs (AMD EPYC, Intel Xeon).", "r²SCAN+rVV10 force constants in VASP, 4 runs (98 to 103 atoms): 608 to 1,206 s each on 16 vCPUs (AMD EPYC, Intel Xeon).", "r²SCAN+rVV10 elastic constants in VASP, 5 runs (96 to 103 atoms): 1,390 to 2,085 s each on 16 vCPUs (AMD EPYC).", "HSE06 levels in VASP, 4 runs (98 to 103 atoms): 268 to 348 s each on 16 vCPUs (AMD EPYC, Intel Xeon).", "r²SCAN optical spectrum in VASP, 4 runs (98 to 103 atoms): 741 to 1,877 s each on 16 vCPUs (AMD EPYC).", "r²SCAN+rVV10 elastic constants in VASP, with no result: 984 s on 16 vCPUs (Intel Xeon)."]}